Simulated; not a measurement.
{"formula": "CoCr(PO4)2", "space_group": "P2_1/m", "property": "magnetic ground state among collinear orders", "method": {"name": "r²SCAN+U (U = 2.3 eV on Co and 1 eV on Cr)", "program": "dft", "known_error": "On oxides and halides with a U in our tests, it told rightly whether a magnet has a net moment or is an antiferromagnet in 158 of 184, missed measured ordered moments by 0.3 μB on average, and gave an order to 10 of 11 that really have none. Its competing phases and elements may have used one too. Put on one zero, their energies agreed within 0.13 meV per atom in nine of ten, but about one magnetic run in fifty ended in another state."}, "notes": ["The moments are spins alone, and a site's is that within a sphere whose radius is about 0.4 of its atom's shortest bond.", "A label such as O2 counts that element's sites, in the structure's order.", "In our tests on oxides, the gap in r²SCAN with a U missed measured ones by 0.5 eV on average, and was about as often too wide as too narrow."], "caution": "Some of these results are doubtful; see the notes after them.", "structure": {"cell": {"a": 4.75, "b": 5.713, "c": 9.666, "beta": 92}, "sites": [["Co", "2e", 0.0478, 0.25, 0.2317], ["Cr", "2e", 0.4454, 0.25, 0.7301], ["P", "2e", 0.6157, 0.25, 0.4118], ["P", "2e", 0.8881, 0.25, 0.9088], ["O", "2e", 0.1996, 0.25, 0.8849], ["O", "2e", 0.2976, 0.25, 0.3824], ["O", "2e", 0.6752, 0.25, 0.566], ["O", "2e", 0.8422, 0.25, 0.0647], ["O", "4f", 0.2406, 0.5392, 0.6617], ["O", "4f", 0.2736, 0.5427, 0.1637]], "relaxed_in": "r²SCAN+U (U = 2.3 eV on Co and 1 eV on Cr)", "starting_structure": "a calculated one from the Alexandria database"}, "values": {"magnetic_order": "ferrimagnetic", "kind_of_order_is_decided_in_this_method": false, "net_moment_μB_per_formula_unit": 1.0, "magnetisation_T": 0.089, "site_moments_μB": {"Co": 2.96, "Cr": -2.38, "O2": 0.16, "O4": 0.15, "O5": 0.07, "O6": 0.07}, "list_of_orders": [{"order": "spins opposed in all of the Co–Cr pairs at 3.74 Å, all at 5.11 Å and none at 5.25 Å", "energy_meV_per_magnetic_atom": -38}, {"order": "the ground state's order (spins opposed in all of the Co–Cr pairs at 3.74 Å, all at 5.11 Å and all at 5.25 Å)", "energy_meV_per_magnetic_atom": -37}, {"order": "spins opposed in all of the Co–Cr pairs at 3.74 Å, none at 5.11 Å and none at 5.25 Å", "energy_meV_per_magnetic_atom": -34}, {"order": "spins opposed in all of the Co–Cr pairs at 3.74 Å, none at 5.11 Å and all at 5.25 Å", "energy_meV_per_magnetic_atom": -34}, {"order": "parallel spins", "energy_meV_per_magnetic_atom": 0}]}, "ground_state": {"method": "r²SCAN+U", "program": "dft", "energy_above_hull_meV_per_atom": 36}, "notes_on_the_results": {"notes": ["By their coarse meshes of k-points, the list's energies can be several meV off.", "The magnetic order is undecided, since the lowest states are too close to rank with confidence. One of them has opposed spins and no net moment, and the values are for another. Spins are opposed in all of the Co–Cr pairs at 3.72 Å and in all at 3.75 Å.", "No state is clearly lower than this one, of those found from 27 collinear starts. The list's distances and energies, per Co or Cr atom, are from rougher runs with fewer k-points, on the structure relaxed from parallel spins. With the two compared states relaxed and with the full k-points, this state lies 39 meV per Co or Cr atom below parallel spins. The gap depends on the order: in r²SCAN+U and on the same k-points, another state, with opposed spins and no net moment, has a gap that is 0.14 eV wider. The list leaves out further states, from −28 up.", "The electrons with a U may settle in several states, and this is the lowest that a search found in this cell."]}}